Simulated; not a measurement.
{"formula": "Mg2VN3", "space_group": "Cmc2_1", "property": "point defect", "of": {"defect": "Mg vacancy"}, "method": {"name": "r²SCAN supercell at one k-point, searched from several starting structures in PBEsol, corrected for its size, and set against HSE06's band edges", "program": "VASP 6.6.1, with our DFT code for the band edges and the permittivity, and pydefect 0.10.1 for the correction", "known_error": "This sort of defect wasn't checked systematically, but donors' levels deeper than 0.1 eV were 0.4 eV from measured ones on average, and anion vacancies' 0.6 eV, and localised holes were up to 0.8 eV too deep; formation energies were 0.5 eV off for Schottky and Frenkel pairs, nearly all in halides, and a like calculation of neutral oxygen vacancies was 0.8 eV off."}, "notes": ["Charges from +4 to −2 were calculated, in a supercell of 72 atoms whose images lie 9.8 Å apart. There, at one mean-value k-point, away from Γ, VASP relaxed 50 defect structures with PBEsol, and then, with r²SCAN, the best at each charge that the defect held. A relaxation stops, often at its first step in the second functional, once it is predicted to gain under 4 meV more in the first or 8 meV in the second, and that gain is counted. One that runs out of steps may have up to 50 meV left. The size correction (after Kumagai and Oba) uses a static permittivity of 10.4 to 14.4 by axis.", "At a charge of 0 or above, the vacancy's holes can bond the anions around it in many ways. So further starting structures brought those anions together, or moved one towards the empty site. The most promising new structures, if any, were also relaxed in r²SCAN, and count where it finds them clearly lower. A still lower one isn't ruled out.", "N₂ is taken as no richer than at 1000 K and 1 bar, and all else is at 0 K.", "The remaining notes are on the crystal's structure and ground state.", "The gap in r²SCAN is typically 20 to 30% too narrow, by our tests."], "caution": "Some of these results are doubtful; see the notes after them.", "values": {"host_band_gap_eV": 3.06, "stable_charges": null, "transition_levels": [{"charges": "+3/+2", "above_valence_band_eV": null, "below_conduction_band_eV": null}, {"charges": "+2/+1", "above_valence_band_eV": null, "below_conduction_band_eV": null}, {"charges": "+1/-1", "above_valence_band_eV": null, "below_conduction_band_eV": null}, {"charges": "-1/-2", "above_valence_band_eV": 1.09, "below_conduction_band_eV": 1.96, "kind": "hole localised at the defect"}], "formation_energy_with_fermi_level_at_valence_band_top_eV": {"+3": 3.15, "+2": null, "+1": null, "0": 6.21, "-1": 6.43, "-2": 7.52}, "formation_energy_with_fermi_level_in_mid_gap_eV": 4.47, "growth_for_these_energies": {"favours_the_defect": "most", "chemical_potentials_from_elements_at_0_K_eV": {"Mg": -1.1}, "in_equilibrium_with": ["N₂ gas at 1000 K and 1 bar", "solid VN from the Materials Project"]}, "opposite_growth": {"chemical_potentials_from_elements_at_0_K_eV": {"Mg": -0.36}, "in_equilibrium_with": ["solid Mg₃N₂ from the Materials Project", "solid VN from the Materials Project"], "adds_to_formation_energy_eV": 0.74}, "unpaired_electrons": {"+3": 1, "-1": 1, "-2": 0}, "capture_of_a_carrier": {"charge_before": -1, "captures": "electron", "zero_phonon_line_eV": 1.96, "relaxation_energy_eV": 0.56, "mean_phonon_energy_meV": 77, "huang_rhys_factor": 7.3, "classical_barrier_to_nonradiative_capture_eV": 0.88, "emission_peak_if_radiative_eV": 1.4, "emission_width_at_300_K_eV": 0.51}}, "structure": {"cell": {"a": 9.849, "b": 5.788, "c": 5.05}, "sites": [["Mg", "8b", 0.1648, 0.1661, 0], ["V", "4a", 0, 0.3361, 0.4943], ["N", "4a", 0, 0.3641, 0.1296], ["N", "8b", 0.1484, 0.1839, 0.5824]], "relaxed_in": "r²SCAN", "starting_structure": "a calculated one from the Materials Project"}, "ground_state": {"method": "r²SCAN", "program": "our DFT code", "energy_above_hull_meV_per_atom": 0, "magnetic_order": "none"}, "notes_on_the_results": {"notes": ["Aligned by the mean electrostatic potential, HSE06's valence-band top lies 0.51 eV below r²SCAN's, and its conduction-band bottom 0.38 eV above r²SCAN's, whose gap is 2.17 eV with the supercell's settings. Unless it is said below, a deep level stays put while those edges move, so its depth changes by that edge's shift.", "The level (+2/+1) isn't given: a further electron may well be held like the one before it, but this method can't show how deeply. At the level (−1/−2) the hole is localised on a pair of N that were 2.88 Å apart. Its energy is taken from the orbital that it empties, in the distorted cell with that orbital filled, since r²SCAN would spread it out, and moves with the valence-band top from r²SCAN to HSE06.", "At a charge of −2, its 4 nearest N (at first 2.07 to 2.12 Å away) move by 0.1 to 0.3 Å outwards. At a charge of +3, with one unpaired electron and 76% of the atoms' spin on one V, one N atom nearby moves 2.3 Å, into the empty site, and then has 2 N at 1.33 Å. At a charge of −1 the defect has the localised hole. It is shared by two N, which close from 2.88 to 2.76 Å and hold 45% and 23% of its orbital.", "At a charge of 0 it or the atoms near it can rearrange, but the best such structure that was found misses being stable by 0.60 eV where it comes nearest: one N atom nearby moves 1.2 Å, and then has 1 N at 1.39 Å, while one other N atom moves 0.7 Å towards the site.", "At a charge of −1 the defect can capture an electron from the conduction-band bottom, which frees 1.96 eV. The atoms then move, by 1.3 amu^½ Å in mass-weighted distance, and give 0.56 eV to phonons, so the emission peaks at 1.40 eV. Of that relaxation, 0.20 eV is the correction for the cell's size, mostly for the ions' polarisation beyond it. The motion and its forces are only those within the cell. By the forces that set off that motion, the phonons' mean energy is 77 meV, and so the Huang–Rhys factor is 7.3. That makes the band 0.49 eV wide at half its height in the cold, and 0.51 eV at 300 K. The two states' parabolas cross 0.88 eV up, which is the classical barrier to capture without light. Any error in HSE06's gap passes into these energies. Stiff modes rule the phonons' mean energy, so the Huang–Rhys factor is a lower bound. In our tests in GaN, this method's emission peaks were 0.15 to 0.9 eV too low.", "These further numbers aren't settled. States at a charge of +4, +2 and +1 aren't counted, since this method can't put a further, loosely held hole on the same footing as the trapped first one. If they are counted, then by r²SCAN's own states, at +4, +3, +2, +1, 0, −1 and −2, without the trapped one, (+4/+3) lies 0.22 eV above the valence-band top, the metastable (+2/+1) lies 0.64 eV above the valence-band top, (+3/−2) lies 0.87 eV above the valence-band top and the metastable (+3/+2) lies 1.26 eV above the valence-band top.", "There is only a bound on the energy at a charge of +2 and +1, so the levels on either side aren't settled. With the Fermi level at the valence-band top, V on Mg's site and a distant vacancy of V together cost 3.0 eV less, so there this vacancy may turn into such a pair.", "These numbers aren't settled, and are only for information. The charges that came out stable are +3, −1 and −2. With the Fermi level at the valence-band top, the formation energy came out at 5.95 eV or less at a charge of +2 and 8.76 eV or less at +1. A bound isn't a run's energy, but that of the next charge with a weakly bound carrier added. Counted from the valence-band top, the runs put the level (+3/−1) at 0.82 eV.", "Only the nearest neighbours are listed, so longer bonds may be left out. HSE06 often makes so wide a gap too narrow, by a few tenths of an eV or, in the widest, by over 2 eV, so levels may lie further from one edge or both than is given, and one just inside the true gap may be missed. The edges' error also passes into the formation energies of charged states, and of those with a shallow or localised carrier."]}, "run_times": {"this_property": ["Our DFT code, r²SCAN single point (12 atoms, 72 k-points): 5 s on 4 vCPUs (Intel Xeon 6975P-C).", "Our DFT code, HSE06 single point with band energies (12 atoms, 64 k-points, bands at 4 k-points): 47 s on 16 vCPUs (Intel Xeon).", "Our DFT code, r²SCAN single point with band energies (12 atoms, 126 k-points, bands at 4 k-points): 15 s on 4 vCPUs (Intel Xeon).", "Our DFT code, r²SCAN DFPT Γ-point phonons, permittivity and Born charges with their ground state (12 atoms, 96 k-points, further k-points of its own for the field's response): 87 s on 4 vCPUs (Intel Xeon Platinum 8175M).", "pydefect, finite-size charge corrections, 56 runs: 2 to 6 s each on 4 vCPUs, summing to 2.6 min.", "Its runs, timed or not, include those on the perfect crystal, and any on an element, but not those behind its hull of competing phases."]}}